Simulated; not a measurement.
{"formula": "FrLiMoO4", "space_group": "F-43m", "property": "Bader charges", "method": {"name": "r²SCAN+U (U = 2.7 eV on Mo), with Bader's analysis of the density", "program": "our DFT code", "known_error": "In our tests on over 100 crystals, our DFT code's and VASP's mean charges of an element differed by 0.01 e in the median, and by about 0.3 e at most, in perchlorates, where our DFT code's match a calculation with all the electrons."}, "notes": ["A Bader charge is not an oxidation state: in a salt it's usually smaller, and in an alloy it also counts how the atoms share the space.", "Our own script averages the atoms' charges, and gives any maximum of the density on a bond between two like atoms of a non-metal or metalloid to those atoms.", "The values leave out spin–orbit coupling.", "The remaining notes are on the crystal's structure and ground state.", "Nearly all the compounds of Fr from which the hull is built are copies of like elements' compounds, so a missing competing phase is likelier than usual.", "In our tests on oxides, the gap in r²SCAN with a U missed measured ones by 0.5 eV on average, and was about as often too wide as too narrow."], "structure": {"cell": {"a": 8.448}, "sites": [["Fr", "4a", 0, 0, 0], ["Li", "4c", 0.25, 0.25, 0.25], ["Mo", "4b", 0.5, 0.5, 0.5], ["O", "16e", 0.3794, 0.3794, 0.3794]], "relaxed_in": "r²SCAN+U (U = 2.7 eV on Mo)", "starting_structure": "a guess, made by putting other elements into another crystal's structure, with its cell estimated from like compounds, by learned potentials and a fit to DFT's volumes"}, "values": {"mean_charges_e": {"Fr": 0.92, "Li": 0.9, "Mo": 2.74, "O": -1.14}, "mean_basin_volumes_Å3": {"Fr": 42.2, "Li": 2.9, "Mo": 11.5, "O": 19.8}}, "ground_state": {"method": "r²SCAN+U", "program": "our DFT code", "energy_above_hull_meV_per_atom": 0, "magnetic_order": "none"}, "notes_on_the_results": {"notes": ["The basins leave out 10% of the cell, where the density is under 0.001 electrons per bohr³."]}, "run_times": {"this_property": ["Our DFT code, r²SCAN+U single point with Bader charges (7 atoms, 7×7×7 k-mesh): 16 s on 4 vCPUs (Intel Xeon)."]}}